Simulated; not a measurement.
{"formula": "Sc2CoNiGa", "space_group": "Imm2", "property": "orbital make-up of the electronic states", "method": {"name": "r²SCAN, with Löwdin's projections of the states", "program": "our DFT code", "known_error": "In our tests on 61 crystals, our DFT code and VASP agreed within 0.05 eV on a centre and 1 point on a share nine times in ten, but another choice of orbitals often changes a share by 10 to 60% of itself, and typically moves a centre by 0.1 eV, or by 0.3 for an early metal's d and 0.7 for a metal's p."}, "notes": ["Our DFT code projects the states on free atoms' orbitals, made orthogonal by Löwdin's method, and our own script averages over energy, so counts and shares are approximate.", "A shell's centre is the mean energy of the middle 80% of its filled states, over all its element's atoms, and its marks are the means around their 10% and 90% points. Its count includes its share of the bonds, so a formally empty shell has one too.", "Energies are from the Fermi level, and states are counted down to −12 eV, or −17 for Sc 3d, Ga 4s and Ga 4p. A shell may have gaps between its marks, so its centre is a mean and needn't be a level. Weight in a distant band can pull a mark far out, and the centre too.", "Densities of states are of both spins, and are converged to about 5%, except beside narrow peaks and in dips. Those at the Fermi level are averaged over about 0.1 eV, so beside a steep edge they take in its tail.", "The rest of the states lies in shells that aren't named, such as most elements' outer s, or in no orbital, as between the atoms. Most metals' empty p shells aren't projected on, so their neighbours' counts and shares take in part of that weight.", "The d shell of Sc is wide enough to take in part of the neighbours' states, so its weight in the filled states and at the Fermi level can be too high.", "The remaining notes are on the crystal's structure and ground state.", "r²SCAN puts the magnetic metals Cr, Fe and Co too low in energy beside many of their compounds, so one that has been made can seem unstable, most of all where that element is among its competing phases."], "caution": "The crystal's structure or ground state is in some doubt; see the notes after the results.", "structure": {"cell": {"a": 4, "b": 7.554, "c": 5.172}, "sites": [["Sc", "4d", 0, 0.2964, 0], ["Co", "2a", 0, 0, 0.2778], ["Ni", "2a", 0, 0, 0.7329], ["Ga", "2b", 0, 0.5, 0.5078]], "relaxed_in": "r²SCAN", "starting_structure": "a calculated one from the Open Quantum Materials Database"}, "values": {"filled_shells": {"Sc 3d": {"electrons_per_atom": 1.9, "centre_eV": -2.03, "lower_mark_eV": -4.6, "upper_mark_eV": -0.3}, "Co 3d": {"electrons_per_atom": 8.0, "centre_eV": -1.58, "lower_mark_eV": -2.9, "upper_mark_eV": -0.6}, "Ni 3d": {"electrons_per_atom": 8.9, "centre_eV": -2.24, "lower_mark_eV": -3.1, "upper_mark_eV": -1.1}, "Ga 4s": {"electrons_per_atom": 1.3, "centre_eV": -7.13, "lower_mark_eV": -8.4, "upper_mark_eV": -3.1}, "Ga 4p": {"electrons_per_atom": 2.7, "centre_eV": -2.98, "lower_mark_eV": -4.9, "upper_mark_eV": -0.6}}, "states_at_the_fermi_level_per_eV_per_atom": 0.62, "mean_states_per_eV_per_atom_in_ranges_from_the_fermi_level": {"−1.5 to 0 eV": 1.05, "−0.3 to 0 eV": 0.69, "0 to 0.3 eV": 0.62, "0 to 1.5 eV": 0.83}, "shares_at_the_fermi_level_percent": {"Sc 3d": 36, "Co 3d": 24, "Ga 4p": 15, "Ni 3d": 11, "Ga 4s": 1, "the rest": 12}, "states_at_the_fermi_level_per_eV_per_atom_of_its_element": {"Sc 3d": 0.56, "Co 3d": 0.73, "Ni 3d": 0.35, "Ga 4s": 0.035, "Ga 4p": 0.47}}, "ground_state": {"method": "r²SCAN", "program": "our DFT code", "energy_above_hull_meV_per_atom": 44, "magnetic_order": "antiferromagnetic", "kind_of_order_is_decided_in_this_method": false}, "notes_on_the_results": {"notes": ["Within 1.5 eV of the Fermi level the density of states, per eV and atom and averaged over about 0.1 eV, is highest (1.92) at the lower end of that range. Within 1.5 eV of the Fermi level it is lowest (0.61) at +0.10 eV.", "The remaining notes are on the crystal's structure and ground state.", "The magnetic order is undecided, since the lowest states are too close to rank with confidence. Only some starts reach its moments, and DFT often gives such a metal moments that the real one lacks, so this one's may not be real."]}, "run_times": {"this_property": ["Our DFT code, r²SCAN single point with density of states (10 atoms, 9×9×9 k-mesh, 16×16×16 k-mesh for the density of states, spin-polarised): 3.4 min on 16 vCPUs (AMD EPYC)."]}}